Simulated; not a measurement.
{"film": "amorphous Zn₂SiO₄", "guest": "Cs", "charge": "+1", "method": "Plane-wave PAW DFT in our DFT code, at Γ, in fixed periodic cells with one added atom of the guest. Many starts were proposed by a learned potential, and r²SCAN found every structure here, with a cutoff of 330 eV, coarse grids and a held total spin. Energies are single points at those structures, with a free spin and the program's search for lower electronic states, in r²SCAN, r²SCAN+rVV10 and PBEsol at 570 eV, and in HSE06 and DD-PBE0 at 510 eV. (The cutoffs are smooth, and the program's warnings quote their upper ends, 10% higher.) Another method may prefer another site, spin or path than r²SCAN's. DD-PBE0 is PBE0 with 1/ε∞ of exact exchange, here 0.32. A full shell with a wide gap was tested for a magnetic state only in r²SCAN. There is no spin–orbit coupling, and no thermal or zero-point term. A cell's highest filled and lowest empty Kohn–Sham levels are given where they lie at the guest, shifted for its images, which can put them outside the gap.", "cells": "The film is modelled by 5 periodic cells, with no surface, which were chosen from 8 for a low energy and a wide gap. They were quenched from the melt, with springs to keep hot anions from pairing: 5 by the learned potential NEP89, under 1 GPa, at a median of about 8 K/ps. The learned potential PET-MAD-S 1.6 then annealed each briefly and kept whichever of 320 or more local disturbances lowered it, and r²SCAN+rVV10 relaxed it to zero stress. This record uses 2 of them.", "check_against_measurements": "This film and charge haven't been checked. In the method's main check, which it missed, singly charged ions' barriers in SiO₂ and As₂Se₃ were about a quarter too low. Six looser comparisons were from 56% too low to 31% too high, and four disputed or doubtful measurements were missed by factors of 2 to 9.", "known_errors": "Cells' barriers scatter by a median 21% of their mean. A missed chain leaves a barrier too high, and a missed site too low. Searched twice as hard from another seed, 11 barriers under 2.8 eV moved by a mean of 7% (37% at worst). Higher ones are usually too high: 11 moved by a mean of 12% (39% at worst), mostly downwards. The RPA, at r²SCAN's structures, differed from 113 full shells' barriers by a mean of 4%, and VASP's r²SCAN from 14 barriers by 1%. In cells four times as large, 9 barriers at charge +1 moved by a mean of 1.4%, and 3 other saddles weren't found again. Real films have rarer and deeper traps, and other defects, than a few small cells do.", "film_alone": {"atoms_in_a_cell": {"O": 64, "Si": 16, "Zn": 32}, "density_g_per_cm3": 4.56, "r²SCAN_permittivity_at_Γ_as_a_median_of_three_cells": {"static": 9.92, "optical": 3.15}, "gap_at_Γ_eV": {"r²SCAN": 2.85, "r²SCAN+rVV10": 2.79, "PBEsol": 2.27, "HSE06": 4.15, "DD-PBE0": 5.62}}, "definitions": "A cell's barrier is the highest top on the lowest chain of hops found that takes the guest from its lowest site to a site at least 10 Å away, and counts from the lowest site. The search, in r²SCAN, pulled the guest from the low sites in many directions, ran elastic bands between some of them, converged the saddles that mattered, and relaxed to both sides of each. The other methods were run only at the first site and r²SCAN's one or two highest tops, so they can miss their own highest. It's that atom's own barrier, with no field and no other defect. The charge is the whole cell's, and the barrier has no correction for its images. The film's strain energy is that of its atoms as they stand, with the guest taken away, over the untouched film. Its lasting change compares the last site with the first, each emptied and relaxed. Two of the film's atoms count as bonded up to 0.33 Å over their covalent radii's sum, unless both are Si, Ge, B or P and they share two or more N, O or C neighbours. A bond is listed as broken or made only if their distance also changes by over 0.5 Å, and a metal's contacts with metals, Si or Ge aren't listed.", "this_charge's_mean_energy_over_the_stablest_at_mid-gap_eV": {"r²SCAN": 0.0, "HSE06": 0.0}, "mean_barrier_eV": {"r²SCAN": 4.0, "r²SCAN+rVV10": 3.98, "PBEsol": 3.58, "HSE06": 4.05, "DD-PBE0": 4.04}, "methods_spread_percent_of_r²SCAN's": 12, "methods_agree_on_the_cells'_order": true, "rates": {"about": "log₁₀ of the rate a second of such a move, from each method's mean barrier, with an assumed prefactor of 10¹³ a second, no field, and the film and the charge unchanged. An error of 0.2 eV is 1.5 powers of ten at 400 °C.", "100 °C": {"r²SCAN": -41.0, "r²SCAN+rVV10": -40.8, "PBEsol": -35.4, "HSE06": -41.7, "DD-PBE0": -41.6, "r²SCAN's_slowest_and_fastest_cells": [-43.0, -39.0]}, "400 °C": {"r²SCAN": -16.9, "r²SCAN+rVV10": -16.8, "PBEsol": -13.8, "HSE06": -17.3, "DD-PBE0": -17.2, "r²SCAN's_slowest_and_fastest_cells": [-18.0, -15.8]}}, "by_cell": {"cell 1": {"search": "4 paths that a learned potential proposed, 158 pulls and 3 bands met 104 sites and 26 converged saddles, in 9,190 force calls, of which the last 4,886 gained little or nothing.", "barrier_eV": {"r²SCAN": 3.85, "r²SCAN+rVV10": 3.85, "PBEsol": 3.5, "HSE06": 3.83, "DD-PBE0": 3.86}, "r²SCAN": {"lowest_site": {"film's_bonds_changed": {"broken": {"Zn–O": 8}, "made": {"Zn–O": 6}}, "neighbours_Å": "O 2.76, O 2.89, O 2.91, O 2.91, O 2.97, O 3.00, O 3.15, O 3.19, O 3.28, Zn 3.35, O 3.44", "guest's_Bader_charge_e": 0.84, "cell's_moment_μB": 0, "film's_strain_energy_eV": 0.5, "atoms_within_3.6_Å_of_the_guest_xyz": "O -1.99 -0.01 1.91; O 1.37 -2.55 -0.08; O 1.32 1.97 -1.68; O 0.04 -0.18 -2.91; O 1.49 -0.89 2.41; O -2.79 0.91 -0.62; O 3.10 0.02 0.53; O 1.78 1.74 2.00; Si -3.15 0.08 0.77; Si 0.40 1.41 -2.90; Si 2.53 0.31 2.04; O -0.78 3.16 0.35; Zn 2.94 1.20 -1.02; Zn -1.99 -2.64 -0.55; O -1.21 -2.98 1.24; Zn 1.09 -2.75 1.85; Zn 3.13 -1.62 -0.42"}, "highest_top": {"distance_from_the_lowest_site_Å": 9.2, "film's_bonds_changed_since_then": {"broken": {"Zn–O": 7}, "made": {"Zn–O": 6}}, "neighbours_Å": "O 2.59, O 2.60, O 2.62, Zn 2.81, Zn 2.92, O 2.93, O 3.07, O 3.08", "guest's_Bader_charge_e": 0.84, "cell's_moment_μB": 0, "film's_strain_energy_eV": 3.75, "atoms_within_3.6_Å_of_the_guest_xyz": "O 1.84 0.26 1.81; O -1.77 -1.82 -0.57; O 0.28 2.48 -0.83; Zn -1.49 -0.51 -2.33; Zn 0.30 -0.51 2.86; O 2.41 0.86 -1.44; O -0.96 0.92 2.77; O 0.46 -2.31 2.00; Zn -0.12 -3.15 0.12; Si 1.83 2.38 -1.19; O -2.26 1.13 -2.03; O 0.35 -0.41 -3.31; Zn 1.65 2.34 1.76; Si -3.00 -1.56 0.40; O -0.06 -2.96 -1.89; O -2.44 -1.70 1.93; Zn -1.31 2.75 -1.91"}, "hops": [{"top_eV": 1.83, "neighbours_at_the_top_Å": "O 2.64, O 2.85, O 2.85, O 2.88, O 2.92, O 2.97, O 3.03, O 3.06, Zn 3.09, O 3.13, O 3.42", "next_site_eV": 0.44, "neighbours_there_Å": "O 2.81, O 2.81, O 2.83, O 2.94, O 2.97, O 3.19, O 3.22, O 3.25, O 3.26, O 3.33, O 3.43", "guest_moves_Å": 0.8, "film's_largest_move_Å": 3.3, "lesser_sites_passed": 1}, {"top_eV": 3.83, "neighbours_at_the_top_Å": "O 2.63, O 2.64, O 2.74, O 2.77, O 2.77, O 2.89, O 3.18, O 3.18", "next_site_eV": 2.38, "neighbours_there_Å": "O 2.71, O 2.81, O 2.85, O 2.86, O 2.87, O 2.90, O 2.90, O 2.94, Zn 3.08, Zn 3.12, Zn 3.23, O 3.61", "guest_moves_Å": 4.5, "film's_largest_move_Å": 2.4, "lesser_sites_passed": 2}, {"top_eV": 3.43, "neighbours_at_the_top_Å": "O 2.71, O 2.81, O 2.81, O 2.94, O 2.94, O 3.06, O 3.08, O 3.09, Zn 3.12, O 3.22, O 3.40, O 3.42", "next_site_eV": 1.58, "neighbours_there_Å": "O 2.75, O 2.81, O 2.90, Zn 3.01, O 3.01, Zn 3.08, O 3.09, O 3.14, O 3.15, O 3.18, O 3.32", "guest_moves_Å": 4.3, "film's_largest_move_Å": 2.2, "lesser_sites_passed": 3}, {"top_eV": 1.86, "neighbours_at_the_top_Å": "O 2.73, O 2.77, O 2.90, O 2.90, Zn 3.02, O 3.14, O 3.14, O 3.18, O 3.19, O 3.21", "next_site_eV": 1.48, "neighbours_there_Å": "O 2.64, O 2.75, O 2.80, O 2.99, Zn 3.00, O 3.03, O 3.11", "guest_moves_Å": 0.3, "film's_largest_move_Å": 1.6, "lesser_sites_passed": 3}, {"top_eV": 2.25, "neighbours_at_the_top_Å": "O 2.75, O 2.76, O 2.77, O 2.86, O 2.87, O 2.90, Zn 2.92, Zn 2.94, O 2.99, O 3.08, O 3.09, Zn 3.13, Zn 3.13", "next_site_eV": 1.86, "neighbours_there_Å": "O 2.61, O 2.78, O 2.78, O 2.81, O 2.83, O 2.83, O 2.89, Zn 2.95, Zn 2.99, Zn 3.01, Zn 3.04, Zn 3.10, O 3.15, O 3.31, O 3.37", "guest_moves_Å": 2.1, "film's_largest_move_Å": 2.4, "lesser_sites_passed": 1}, {"top_eV": 3.85, "neighbours_at_the_top_Å": "O 2.59, O 2.60, O 2.62, Zn 2.81, Zn 2.92, O 2.93, O 3.07, O 3.08", "next_site_eV": 2.18, "neighbours_there_Å": "O 2.64, O 2.72, O 2.79, O 2.82, O 2.84, O 3.04, O 3.11, O 3.28, O 3.32, O 3.43, O 3.49", "guest_moves_Å": 5.4, "film's_largest_move_Å": 2.5, "lesser_sites_passed": 2}], "film's_bonds_changed_at_the_end": {"broken": {"Zn–O": 6}, "made": {"Zn–O": 7}}, "lasting_change_in_the_film_eV": 1.04}}, "cell 2": {"search": "5 paths that a learned potential proposed, 381 pulls and 19 bands met 181 sites and 48 converged saddles, in 25,689 force calls, of which the last 9,689 gained little or nothing.", "barrier_eV": {"r²SCAN": 4.15, "r²SCAN+rVV10": 4.1, "PBEsol": 3.67, "HSE06": 4.27, "DD-PBE0": 4.22}, "r²SCAN": {"lowest_site": {"film's_bonds_changed": {"broken": {"Zn–O": 16}, "made": {"Zn–O": 14}}, "neighbours_Å": "O 2.88, O 2.88, O 2.95, O 2.99, O 3.14, O 3.26, O 3.31, O 3.34, O 3.38", "guest's_Bader_charge_e": 0.87, "cell's_moment_μB": 0, "film's_strain_energy_eV": 0.72, "atoms_within_3.6_Å_of_the_guest_xyz": "O 1.27 -1.89 1.75; O -1.17 2.63 0.03; O -0.06 1.32 2.64; O 0.69 -0.66 -2.83; O 2.90 -0.86 -0.85; O -0.92 -3.08 0.52; O -0.98 -2.44 -2.01; O -3.27 -0.30 0.64; Si -0.05 -2.81 1.86; O 1.13 2.74 -1.62; Zn -2.96 1.67 0.28; Zn 3.05 -1.41 1.03; Si -0.77 -1.35 -3.16; O -1.11 -1.91 2.76; Zn 2.00 -2.01 -2.16; Si -0.18 3.47 -0.92"}, "highest_top": {"distance_from_the_lowest_site_Å": 5.1, "film's_bonds_changed_since_then": {"broken": {"Zn–O": 7}, "made": {"Zn–O": 8}}, "neighbours_Å": "O 2.70, O 2.75, O 2.81, O 2.86, O 2.94, O 2.95, O 3.02, Zn 3.17, O 3.24, Zn 3.27, O 3.33", "guest's_Bader_charge_e": 0.84, "cell's_moment_μB": 0, "film's_strain_energy_eV": 3.64, "atoms_within_3.6_Å_of_the_guest_xyz": "O 0.44 -2.62 0.49; O -1.71 1.51 -1.53; O 0.55 -0.85 2.62; O 2.17 1.30 -1.33; O -1.94 1.07 1.94; O 1.57 1.59 1.93; O 2.76 -1.18 -0.34; Zn -2.31 2.11 0.26; Zn -0.17 1.14 2.95; Si 0.94 -2.31 2.01; Zn -0.13 2.45 -2.06; Zn 1.60 -2.56 -1.09; O 0.05 -2.29 -2.29; Zn -1.73 -2.43 -1.36; O -0.29 3.31 -0.28; Si 3.06 -0.04 -1.48; O -2.92 -0.84 -1.69; Si -2.48 0.46 -2.52"}, "hops": [{"top_eV": 4.15, "neighbours_at_the_top_Å": "O 2.70, O 2.75, O 2.81, O 2.86, O 2.94, O 2.95, O 3.02, Zn 3.17, O 3.24, Zn 3.27, O 3.33", "next_site_eV": 3.12, "neighbours_there_Å": "O 2.64, O 2.73, O 2.93, O 2.95, O 2.97, O 3.06, O 3.09, Zn 3.11, O 3.12, Zn 3.12, O 3.35", "guest_moves_Å": 5.6, "film's_largest_move_Å": 2.4, "lesser_sites_passed": 5}, {"top_eV": 3.79, "top_is": "the highest point of a pull or a band, as no saddle converged", "neighbours_at_the_top_Å": "O 2.58, O 2.70, O 2.76, O 2.76, O 2.77, O 2.88, Zn 2.89, Zn 3.10, O 3.12, O 3.24, O 3.44", "next_site_eV": 0.75, "neighbours_there_Å": "O 2.80, O 2.88, O 2.91, O 2.96, O 3.06, O 3.14, Zn 3.18, O 3.31, Zn 3.46, O 3.60", "guest_moves_Å": 8.5, "film's_largest_move_Å": 1.6, "lesser_sites_passed": 1}], "film's_bonds_changed_at_the_end": {"broken": {"Zn–O": 15}, "made": {"Zn–O": 15}}, "lasting_change_in_the_film_eV": 0.33}}}, "doubts": ["Some of these results are doubtful; see the notes after them."], "notes_on_the_results": {"doubts": ["In cell 1 the guest leaves the film damaged, so a lower way probably exists, which may be a collective one."]}, "run_times": ["further relaxations at one charge, in r²SCAN at the searches' cutoff, in our DFT code, 2 runs (113 atoms): 71 to 74 s each on one H100.", "a stretch of the search for hops, in r²SCAN at the searches' cutoff, in our DFT code, 5 runs (113 atoms): 318 to 1,405 s each on one H100.", "searches for saddles and their ends with a learned potential, and not DFT, 4 runs (113 atoms): 612 to 740 s each on one shared H100.", "saddles from proposed paths, in r²SCAN at the searches' cutoff, in our DFT code, 2 runs (113 atoms): 116 to 154 s each on one H100.", "single points in r²SCAN, with the search for lower states, in our DFT code, 7 runs (112 to 113 atoms): 96 to 392 s each on 8 vCPUs (AMD EPYC 9755).", "single points in r²SCAN, then r²SCAN+rVV10, then PBEsol, with the search for lower states, in our DFT code, 5 runs (113 atoms): 71 to 124 s each on 8 vCPUs (AMD EPYC 9755).", "single points in HSE06, then DD-PBE0, with the search for lower states, in our DFT code, 5 runs (113 atoms): 14 to 20 s each on one H100.", "relaxations of the film with the guest taken out, in r²SCAN at the searches' cutoff, in our DFT code, 2 runs (112 atoms): 208 to 299 s each on 4 vCPUs (AMD EPYC 9755)."]}